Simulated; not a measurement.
{"formula": "Y4NiSeS2", "space_group": "P2/m", "property": "plasma frequency and Fermi velocity", "method": {"name": "r²SCAN", "program": "The DFT code and BoltzTraP2 26.3.1", "known_error": "In our tests on 28 metals, its plasma frequencies missed the measured ones by 13% in the median and were mostly too high, most of all in the magnets Fe and FeSn, at 1.7 and 2.6 times the measured."}, "notes": ["BoltzTraP2 interpolated the bands from 846 irreducible k-points. The sums over the Fermi surface are at 300 K, without spin–orbit coupling. The plasma frequency is Drude's, unscreened. All electrons are taken to have one mean free path λ, which isn't calculated. Correlations that make electrons heavier are left out."], "structure": {"cell": {"a": 6.933, "b": 3.888, "c": 6.97, "beta": 108.88}, "sites": [["Y", "2m", 0.2538, 0, 0.7637], ["Y", "2n", 0.2392, 0.5, 0.232], ["Ni", "1a", 0, 0, 0], ["Se", "1f", 0, 0.5, 0.5], ["S", "1e", 0.5, 0.5, 0], ["S", "1g", 0.5, 0, 0.5]], "relaxed_in": "r²SCAN", "starting_structure": "a calculated one from the Alexandria database"}, "values": {"plasma_frequency_eV": 2.75, "rms_fermi_velocity_1e5_m_per_s": 3.51, "resistivity_times_mean_free_path_1e-16_ohm_m2": 24.4, "lowest_plasma_frequency_eV": 2.51, "highest_plasma_frequency_eV": 3.1, "resistivity_times_mean_free_path_along_best_axis_1e-16_ohm_m2": 20.0, "resistivity_times_mean_free_path_along_worst_axis_1e-16_ohm_m2": 27.8}, "ground_state": {"method": "r²SCAN", "program": "dft", "energy_above_hull_meV_per_atom": 60, "magnetic_order": "none"}, "notes_on_the_results": {"notes": ["The plasma frequency is 3.10 eV at 9° from [101], 2.59 at 9° from [10−1] and 2.51 along b, with a root mean square of 2.75. On their own k-mesh, these sums have 0.52 states per eV and atom at the Fermi level.", "The resistivity times λ is 20.0 × 10⁻¹⁶ Ω m² at 8° from [101], 27.2 at 8° from [10−1] and 27.8 along b, with a harmonic mean of 24.4."]}, "run_times": {"this_property": ["r²SCAN single point with band energies, 5 runs (8 atoms, 250 k-points): from 7 s (bands at 117 k-points) to 17 s (bands at 846 k-points) on 16 vCPUs (AMD EPYC), summing to 58 s.", "BoltzTraP2, band interpolation and Boltzmann transport, 3 runs (8 atoms, 4 bands): from 2 s (117 irreducible k-points) to 5 s (846 irreducible k-points) on 4 vCPUs (AMD EPYC), summing to 10 s.", "Together these used 16 vCPU-minutes."]}}